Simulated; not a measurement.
{"series": "A radical breaks one of a surface atom's bonds (the surface: Si₀.₅Ge₀.₅(100)-(2×1), with one Cl on each dimer atom; the site: 2; the bond: to *Si (a back bond); the atom's end groups: Cl₂; the atom's bonds to the solid: 2; the atom that the radical attacks: the reacting one; the earlier steps: 1 × Cl₂)", "what_changes": "the etchant", "about": "These values are gathered from the members' own records, and the series may have further members that aren't given here. A pair of members is compared in the methods that have both. The methods disagree on it if two put it in opposite orders, each by more than any stated margin, and it's otherwise too close to tell if one is within that margin. Signs are counted likewise. A percentage is null where the mean size is within the margin. Agreement between methods doesn't show that they're right.", "quantities": [{"quantity": "the reaction energy, in eV", "methods_and_checks": ["Plane-wave PAW DFT on slabs in the DFT code, with no zero-point terms. A learned potential proposed the structures, r²SCAN+rVV10 converged them, and any other method is a single point on those. For five abstractions of H from silanes and germane by H or Br atoms in the gas, whose measured activation energies are 0.03 to 0.22 eV, r²SCAN+rVV10 and HSE06-D3(BJ) gave no barrier, and CCSD(T) on r²SCAN+rVV10's paths was 67% too low, so all missed our mark. The highest step of one atom's removal didn't predict the measured activation energies of eight whole etches of Si and SiO₂, and missed our mark. Three of those, all by halogens or their atoms, had a stage for which no path to a stable product was found, and the other five were off by 0.8 eV on average (about 80%). RPBE has no dispersion term, so can put a state that dispersion binds, as it does a large adsorbed molecule, far too high. The methods' agreement is therefore also counted without it."], "members": [{"member": "Cl", "note": "Its own record lists a doubt. One of its states has partly filled levels, and so no true spin state. Its layer is crowded, and the value includes that strain or its relief. It's to the lowest product found, which is at another bond or site than the path. The path's own is -2.05 eV in r²SCAN+rVV10.", "r²SCAN+rVV10": -2.26, "HSE06-D3(BJ)": -2.2, "rev-vdW-DF2": -2.11, "RPBE": -1.6}, {"member": "H", "note": "Its own record lists a doubt. Its layer is crowded, and the value includes that strain or its relief. It's to the lowest product found. The first search's product gives -1.97 eV in r²SCAN+rVV10.", "r²SCAN+rVV10": -2.13, "HSE06-D3(BJ)": -2.04, "rev-vdW-DF2": -2.08, "RPBE": -1.99}], "agreement": {"margin": 0.03, "all methods but RPBE": {"on_each_member's_sign": {"agree": 2, "disagree": 0}, "on_each_pair's_order": {"agree": 0, "disagree": 0, "too_close_to_tell": 1}}, "all methods": {"on_each_member's_sign": {"agree": 2, "disagree": 0}, "on_each_pair's_order": {"agree": 0, "disagree": 1}}, "HSE06-D3(BJ) against r²SCAN+rVV10": {"on_each_member's_sign": {"agree": 2, "disagree": 0}, "on_each_pair's_order": {"agree": 1, "disagree": 0}, "mean_difference": 0.075, "mean_absolute_difference_as_percent_of_the_mean_size": 3.4, "mean_absolute_difference_in_changes_between_members_as_percent_of_their_mean_size": 23.1}, "rev-vdW-DF2 against r²SCAN+rVV10": {"on_each_member's_sign": {"agree": 2, "disagree": 0}, "on_each_pair's_order": {"agree": 0, "disagree": 0, "too_close_to_tell": 1}, "mean_difference": 0.1, "mean_absolute_difference_as_percent_of_the_mean_size": 4.6, "mean_absolute_difference_in_changes_between_members_as_percent_of_their_mean_size": 76.9}, "RPBE against r²SCAN+rVV10": {"on_each_member's_sign": {"agree": 2, "disagree": 0}, "on_each_pair's_order": {"agree": 0, "disagree": 1}, "mean_difference": 0.4, "mean_absolute_difference_as_percent_of_the_mean_size": 18.2, "mean_absolute_difference_in_changes_between_members_as_percent_of_their_mean_size": 400.0}}}]}